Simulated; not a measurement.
{"formula": "HfSn(PO4)2", "space_group": "C2/m", "property": "refractive index and optical absorption", "method": {"name": "r²SCAN by independent particles, moved to HSE06's gap, without excitons, local fields, phonons or spin–orbit coupling", "program": "dft", "known_error": "In our tests on 54 crystals with direct gaps over 1.2 eV, it missed the refractive index measured below the gap by 3% on average, while Abbe numbers were about a quarter too high, and absorption near the edge was often only half the measured."}, "notes": ["Coordinates of k are in the reciprocal axes of the conventional cell.", "The remaining notes are on the crystal's structure and ground state.", "The gap in r²SCAN is typically 20 to 30% too narrow, by our tests."], "caution": "Some of these results are doubtful; see the notes after them.", "values": {"refractive_index_at_long_wavelengths": 1.83, "electronic_permittivity": 3.33, "refractive_index_at_589_nm": 1.86, "refractive_index_at_589_nm_by_polarisation": {"along b": 1.82, "at 12° from a": 1.86, "at 12° from c": 1.9}, "birefringence_at_long_wavelengths": 0.069, "birefringence_at_589_nm": 0.073, "abbe_number": 34, "onset_of_direct_absorption_at_1_per_μm_eV": 5.17, "onset_above_band_gap_eV": 0.05, "onset_of_direct_absorption_at_10_per_μm_eV": 5.3, "direct_absorption_at_589_nm_per_μm": 0, "efficiency_of_an_ideal_solar_cell_0.5_μm_thick_by_direct_absorption_percent": 0.0}, "structure": {"cell": {"a": 8.341, "b": 5.349, "c": 7.483, "beta": 89.74}, "sites": [["Hf", "2a", 0, 0, 0], ["Sn", "2c", 0, 0, 0.5], ["P", "4i", 0.3559, 0, 0.7721], ["O", "4i", 0.2329, 0, 0.9249], ["O", "4i", 0.2845, 0, 0.5877], ["O", "8j", 0.0371, 0.2639, 0.2017]], "relaxed_in": "r²SCAN", "starting_structure": "a calculated one from the Alexandria database"}, "ground_state": {"method": "r²SCAN", "program": "dft", "energy_above_hull_meV_per_atom": 55, "magnetic_order": "none"}, "notes_on_the_results": {"notes": ["Every transition is moved up by 0.85 eV, which makes the least direct gap 5.17 eV, as in HSE06. The band gap in HSE06 is 5.12 eV, and without phonons nothing is absorbed between the two.", "The transition across r²SCAN's least direct gap, at the zone-boundary point k = (0.5, 0.5, 0.5), is allowed: its Kane energy 2|p|²/m is 1.23 eV, as a mean over polarisations.", "Some polarisation reaches 1 per μm at 5.17 eV, and at 5.53 eV all of them do, a spread of 0.36 eV. The first polarisation lies along b and the last at 27° from c, 90° apart.", "Up to 12 eV, the mean ε₂, smoothed, has peaks of 2.6 at 5.9 eV and 6.3 at 7.3 eV.", "Spin–orbit coupling, which is left out, narrows the least direct gap by 0.07 eV, and may move the onsets by as much.", "The onsets share the error of HSE06's gap. In our tests on crystals other than halides to which it gave 4 to 6 eV, HSE06 missed 14 measured band gaps by 0.4 eV on average, nearly always too narrow, and 28 edges of absorption by as much, either way."]}, "run_times": {"this_property": ["HSE06 single point with band energies (12 atoms, 36 k-points, bands at 4 k-points): 15 s on 16 vCPUs (AMD EPYC).", "r²SCAN single point with independent-particle optics, 2 runs (12 atoms, 96 k-points): 12 s (1 k-point for the optics, 27 empty bands) and 2.6 min (42 empty bands) on 4 vCPUs (AMD EPYC).", "Together these used 15 vCPU-minutes."]}}